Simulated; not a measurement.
{"material": "amorphous Hf₅₂Si₃₂La₁₆ oxide", "nominal_atomic_percent": {"Hf": 17.81, "La": 5.48, "O": 65.75, "Si": 10.96}, "how_its_cells_were_made": "The learned potential PET-MAD-S 1.6 cooled 6 melts of about 101 atoms (starting temperature 4200 to 4400 K) at 92 to 98 K/ps, with its pressure corrected to DFT's, to 45% of their starting temperature, and then to 300 K in a few ps. VASP, in r²SCAN+rVV10 without spin, then relaxed each glass's atoms and volume at 0 K. Springs kept the hot anions from pairing. So fast a quench leaves more disorder than a real glass has, and the composition may really crystallise or unmix.", "cell": "Number 4 of 6. One cell's values scatter about the glass's.", "atoms_in_the_cell": {"Hf": 18, "La": 6, "O": 67, "Si": 11}, "structure": {"method": "A learned potential's quench, last relaxed in r²SCAN+rVV10 by our DFT code.", "cubic_cell_side_angstrom": 11.037, "positions_angstrom": {"Hf": [[1.36, 7.07, 1.92], [6.93, 4.45, 9.73], [7.5, 5.44, 6.69], [3.9, 4.16, 6.34], [10.41, 10.74, 3.42], [5.02, 6.51, 4.7], [0.81, 10.3, 7.1], [6.81, 6.08, 1.81], [6.63, 3.1, 4.37], [2.3, 9.64, 4.01], [7.34, 7.63, 9.81], [7.33, 0.31, 2.44], [10.62, 5.58, 8.32], [0.21, 7.47, 5.32], [3.64, 4.1, 2.82], [7.51, 0.16, 10.25], [9.66, 5.46, 0.7], [0.52, 3.08, 1.94]], "La": [[7.03, 9.4, 5.34], [4.55, 1.91, 0.13], [0.09, 10.53, 0.14], [3.68, 5.38, 10.57], [9.43, 2.18, 8.54], [0.46, 2.53, 5.47]], "O": [[4.48, 2.81, 4.63], [10.77, 0.94, 7.09], [6.74, 9.39, 10.26], [1.75, 8.17, 0.2], [8.53, 0.08, 4.1], [6.77, 6.97, 5.5], [8.25, 6.9, 0.39], [3.86, 1.96, 2.37], [6.84, 6.18, 8.46], [10.28, 8.89, 6.76], [2.55, 0.16, 7.52], [9.37, 6.56, 6.91], [4.67, 4.04, 1.09], [1.18, 6.55, 6.98], [7.56, 4.4, 0.71], [0.44, 5.2, 1.53], [1.83, 3.33, 3.4], [3.47, 9.19, 2.34], [2.92, 7.52, 8.82], [1.68, 8.94, 5.85], [8.74, 5.29, 2.61], [0.88, 9.22, 8.98], [9.34, 10.87, 9.68], [3.39, 0.25, 4.39], [9.14, 9.73, 1.91], [3.44, 5.12, 4.66], [8.27, 4.35, 5.0], [7.82, 3.91, 7.95], [5.14, 3.82, 9.56], [7.49, 2.56, 2.5], [5.76, 10.77, 6.46], [5.93, 1.1, 3.77], [5.83, 4.87, 3.38], [4.58, 8.54, 4.55], [9.75, 3.34, 0.96], [9.43, 7.63, 9.17], [9.89, 8.56, 4.09], [0.87, 9.62, 2.56], [0.06, 1.13, 2.19], [8.6, 1.02, 0.98], [2.89, 5.78, 1.84], [10.53, 5.75, 4.59], [9.51, 4.85, 9.78], [10.23, 3.35, 3.63], [6.98, 2.07, 6.06], [10.33, 7.37, 1.73], [5.8, 4.57, 5.99], [5.22, 7.18, 2.6], [0.83, 6.4, 9.68], [4.69, 1.98, 7.41], [0.17, 1.76, 10.03], [7.6, 2.48, 10.43], [7.71, 8.68, 7.59], [5.93, 6.31, 10.87], [1.59, 7.48, 3.85], [0.67, 11.02, 4.91], [7.78, 7.59, 2.84], [6.92, 0.96, 8.49], [3.97, 6.68, 6.49], [6.12, 0.48, 0.76], [2.5, 2.67, 6.53], [2.75, 2.29, 9.11], [2.28, 0.59, 10.98], [3.0, 5.0, 8.02], [6.18, 9.7, 2.85], [1.96, 3.17, 0.36], [10.81, 3.88, 7.38]], "Si": [[1.53, 7.9, 9.66], [4.89, 8.75, 2.92], [6.13, 1.15, 7.08], [3.1, 1.64, 7.65], [8.22, 2.73, 0.97], [9.47, 4.74, 3.94], [1.71, 1.95, 10.34], [9.18, 8.1, 7.65], [4.32, 1.37, 3.79], [9.22, 8.22, 2.58], [2.75, 6.54, 7.51]]}}, "density": {"method": "The volume that VASP's r²SCAN+rVV10 gave after the learned potential's quench.", "known_error": "It was 4% from the measured density (root mean square) in 45 oxide glasses and dense films.", "g_per_cm3": 6.7}, "thermal_conductivity": {"method": "Calculated by the harmonic theory of Allen and Feldman, in r²SCAN+rVV10 without spin, by our plane-wave PAW DFT code. That relaxed the cell's atoms again at its volume, to 0.003 eV/Å, and found its force constants by perturbation theory, at 500 eV and Γ. They were interpolated to 4×4×4 wavevectors, with the long-ranged forces of the Born charges. A mode's diffusivity sums its couplings to the others by the heat flux, and we gave that sum's delta function a Gaussian's standard deviation of 1.2 meV, which is four spacings of the lower half of the modes. The modes have Bose–Einstein statistics, and the structure is frozen at every temperature. Anharmonicity, the long free paths of sound waves, any electrons' heat and a film's interfaces are left out.", "known_error": "It usually reads low, and it failed its check on films. For about 55 bulk oxide glasses at room temperature, it gave a median 0.8 of the measured value, and 0.65 to 1.1 for eight in ten. About a quarter of those were measured as diffusivities, which we multiplied by our own heat capacities. For 19 oxide and nitride films the median was 0.8 too, but that range was 0.5 to 1.6, and it predicted the changes between one laboratory's films no better than assuming none. In–Zn and In–Ga–Zn oxides read 0.45 to 0.75, and no oxide of Hf or Zr could be checked. Other temperatures are nearly unchecked, and the cold values can be much lower still, as Si₃N₄'s was at 100 K.", "at_300_k_w_per_m_k": 0.63, "along_x_y_and_z_at_300_k_w_per_m_k": [0.611, 0.618, 0.661], "by_temperature_w_per_m_k": {"100 K": 0.324, "150 K": 0.439, "200 K": 0.524, "250 K": 0.585, "300 K": 0.63, "400 K": 0.688, "500 K": 0.722, "600 K": 0.742}}, "dielectric_response": {"method": "Perturbation theory in r²SCAN+rVV10 by our DFT code, on a shifted 2×2×2 mesh, with the ions' part from the harmonic modes at Γ. One soft mode can dominate that part in a cell.", "known_error": "These weren't themselves checked against measurements. In 356 oxide cells both constants were a median 2% above those of a method in VASP, whose static constant erred by about 25% against measured oxides. That one was 1.6 to 1.8 times too high for five of nine films with much La or Zr, and only 0.4 to 0.6 of the four highest measured constants, those of Nb₂O₅, SrTa₂O₆, LaLuO₃ and a bismuth borate.", "electronic_dielectric_constant": 3.63, "static_dielectric_constant": 14.3, "mean_born_charges_e": {"Hf": 4.73, "La": 4.17, "O": -2.2, "Si": 3.4}}, "run_times": ["r²SCAN+rVV10 relaxation, perturbation theory with a field and Allen–Feldman sums in our DFT code (102 atoms): 716 s on 16 vCPUs (AMD EPYC)."]}